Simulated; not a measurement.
{"formula": "MgCoCr4O8", "space_group": "F-43m", "property": "lattice thermal conductivity", "of": {"temperature_K": 600}, "method": {"name": "the phonons' Boltzmann equation with three-phonon, four-phonon and isotope scattering but none by spins, and wave-like tunnelling between branches, on forces from r²SCAN+U", "program": "The DFT code, phono3py 4.13 and FourPhonon 1.3, with our own scripts for the force constants", "known_error": "In our test of r²SCAN near 300 K on 44 crystals that are bonded in three dimensions, it lay typically 13% above single crystals' measured values and 50% above polycrystals', and one in ten was off by a factor of 2. None of those was a metal or a magnet, or held hydrogen."}, "notes": ["The conductivity is a mean over directions, for the perfect lattice as it is at 0 K, whether or not that survives to this temperature.", "The force constants were fitted to the forces in 28 randomly displaced supercells, with Born charges found by perturbation theory with PBEsol+U, on the crystal as relaxed in that, with a U of 3.32 eV on Co and 2.8 eV on Cr.", "The strongest bonds set the cubic forces' share, which says little of a loosely held atom.", "The carriers' medians are weighted by the heat that each mode carries, and that of the free path needn't be the product of the other two. These medians follow whichever modes still carry the heat, so more scattering can raise them.", "Branches are counted from the lowest at each wavevector.", "The phonons' mesh has 729 wavevectors, and a listed mode's share of the heat is that of all its equivalent wavevectors together. The modes nearest Γ also stand for the longer waves that the mesh misses, so their shares, and those of the lowest frequencies, depend on the mesh.", "Tunnelling between branches is in the conductivity, and is left out of the shares of the heat and of the medians.", "The crystal is taken as perfectly ordered, and any mixing of its elements on one kind of site, as in a solid solution, would usually lower the conductivity, and greatly if their masses differ widely.", "An element's sites are numbered in the order in which the structure lists them.", "The heat capacity and the diffusivity too are the vibrations' alone.", "Wavevectors q are in the reciprocal axes of the conventional cell.", "The remaining notes are on the crystal's structure and ground state.", "In our tests on oxides, the gap in r²SCAN with a U missed measured ones by 0.5 eV on average, and was about as often too wide as too narrow.", "r²SCAN+U can choose the wrong magnetic order, or give one to a crystal that really has none."], "caution": "The crystal's structure or ground state is in some doubt; see the notes after the results.", "structure": {"cell": {"a": 8.347}, "sites": [["Mg", "4a", 0, 0, 0], ["Co", "4c", 0.25, 0.25, 0.25], ["Cr", "16e", 0.6254, 0.6254, 0.6254], ["O", "16e", 0.3866, 0.3866, 0.3866], ["O", "16e", 0.864, 0.864, 0.864]], "relaxed_in": "r²SCAN+U (U = 2.3 eV on Co and 1 eV on Cr)", "starting_structure": "a calculated one, made by putting other elements into a structure from the Materials Project or the Crystallography Open Database and relaxing it with the learned potential PET-OMat"}, "values": {"conductivity_W_per_m_K": 20, "isotopically_pure_conductivity_W_per_m_K": 21, "conductivity_in_100_nm_grains_W_per_m_K": 10, "frequency_below_which_heat_is_carried_in_100_nm_grains_cm-1": {"50%": 113, "90%": 272}, "percent_of_heat_by_the_lowest_three_branches_in_100_nm_grains": 78, "lattice_thermal_diffusivity_mm2_per_s": 5.6, "isochoric_heat_capacity_MJ_per_m3_K": 3.64, "heat_carriers": {"median_free_path_nm": 100, "median_speed_km_per_s": 4.1, "median_lifetime_ps": 19, "percent_of_heat_capacity_that_carries_half_the_heat": 0.72}, "frequency_below_which_heat_is_carried_cm-1": {"50%": 86, "90%": 186}, "percent_of_heat_by_frequency_cm-1": {"0 to 50": 16, "50 to 100": 45, "100 to 150": 25, "150 to 200": 4, "200 to 250": 3, "250 to 300": 2, "over 300": 5}, "percent_of_heat_by_branch": {"1": 27, "2": 37, "3": 25, "4": 1, "5": 1, "6": 1, "7 to 42": 9}, "modes_that_carry_the_most_heat": [{"branch": 3, "at": "q = (1/9, 1/9, 1/9)", "equivalent_wavevectors": 8, "frequency_cm-1": 63, "speed_km_per_s": 8.1, "lifetime_ps": 43, "percent_of_heat": 7.9}, {"branch": 2, "at": "q = (1/3, 1/9, 1/9)", "equivalent_wavevectors": 24, "frequency_cm-1": 62, "speed_km_per_s": 4.1, "lifetime_ps": 47, "percent_of_heat": 4.7}, {"branch": 3, "at": "q = (1/3, 1/9, 1/9)", "equivalent_wavevectors": 24, "frequency_cm-1": 113, "speed_km_per_s": 7.3, "lifetime_ps": 13, "percent_of_heat": 4.3}, {"branch": 2, "at": "q = (2/9, 2/9, 0)", "equivalent_wavevectors": 12, "frequency_cm-1": 56, "speed_km_per_s": 4.5, "lifetime_ps": 58, "percent_of_heat": 3.8}, {"branch": 1, "at": "q = (1/9, 1/9, 1/9)", "equivalent_wavevectors": 8, "frequency_cm-1": 29, "speed_km_per_s": 3.8, "lifetime_ps": 94, "percent_of_heat": 3.8}, {"branch": 2, "at": "q = (1/9, 1/9, 1/9)", "equivalent_wavevectors": 8, "frequency_cm-1": 29, "speed_km_per_s": 3.8, "lifetime_ps": 94, "percent_of_heat": 3.8}, {"branch": 1, "at": "q = (1/3, 1/9, 1/9)", "equivalent_wavevectors": 24, "frequency_cm-1": 59, "speed_km_per_s": 4.3, "lifetime_ps": 33, "percent_of_heat": 3.7}, {"branch": 1, "at": "q = (2/9, 0, 0)", "equivalent_wavevectors": 6, "frequency_cm-1": 39, "speed_km_per_s": 4.3, "lifetime_ps": 98, "percent_of_heat": 3.7}], "heat_capacity_weighted_anharmonic_linewidth_percent_of_frequency": 1.1, "cubic_forces_at_classical_thermal_displacements_percent_of_harmonic": 21, "four_phonon_percent_of_heat_carrying_phonons_scattering": 8, "tunnelling_percent_of_conductivity": 2}, "ground_state": {"method": "r²SCAN+U", "program": "dft", "energy_above_hull_meV_per_atom": 1, "magnetic_order": "antiferromagnetic"}, "notes_on_the_results": {"notes": ["The forces are those of the antiferromagnetic state that was calculated, at 0 K. Its spins or orbitals then have less symmetry than the crystal, so the fit averages the force constants over their domains, and misses the harmonic forces by 5.4%. Heat that the spins carry is left out, and so is their scattering of phonons. That scattering would lower the lattice's part, above all where the spins are disordered. In our test at 300 K, MnF₂, MnO and MnTe, and NiO and Fe₂O₃ with a U, came out at 0.7 to 1.4 times their measured conductivities, but Cr₂O₃ at 3.4 times.", "The conductivity would be 8% higher without four-phonon scattering, and unchanged in the relaxation-time approximation.", "Our own correction for the longest sound waves, which phono3py's mesh samples poorly, gives 14% of the conductivity.", "The grains' walls are taken to scatter every phonon. The conductivity in grains includes 0.43 W/(m K) of tunnelling, which was calculated again with the walls' scattering added to the modes' widths.", "By the fitted force constants, the lowest optical mode at Γ is 199 cm⁻¹, with 69% of its kinetic energy on Co, 20% on Cr and 12% on O; and the lowest mode of the waves that double the cell, at L, is 111 cm⁻¹, moving the atoms mostly across the wavevector, with 53% of its kinetic energy on Cr, 31% on O (16% on O1 and 14% on O2) and 14% on Co. A mode can be low because its atoms are heavy, so these shares needn't show which atom is held most loosely.", "A separate calculation of its harmonic spectrum, by frozen waves, found no imaginary mode at its own wavevectors.", "The remaining notes are on the crystal's structure and ground state.", "In rougher runs, whose k-points may differ, another magnetic order lies only 0.5 meV per Co or Cr atom above the one that is given, and has a gap in r²SCAN+U that is about 0.3 eV narrower.", "In its magnetic order, a distortion strains the crystal by up to 0.5% and shifts atoms by up to 0.02 Å, which is averaged out in the structure that is given."]}, "run_times": {"this_property": ["Drawing of randomly displaced supercells: 2 s on 4 vCPUs (AMD EPYC).", "r²SCAN+U single point, 32 runs (spin-polarised): from 22 s (84 atoms, 3 k-points) to 6.1 min (140 atoms, 6 k-points) on 16 vCPUs, summing to 61 min.", "PBEsol+U single point, 2 runs (28 atoms, 32 k-points, spin-polarised): 39 to 65 s each on 4 vCPUs (Intel Xeon).", "PBEsol+U single point (28 atoms, 192 k-points, spin-polarised): 47 s on 16 vCPUs (Intel Xeon).", "PBEsol+U search for the lowest filling of the orbitals (28 atoms, 15 k-points, spin-polarised, light settings): 2.1 min on 4 vCPUs (Intel Xeon).", "PBEsol+U relaxation (28 atoms, 32 k-points, spin-polarised, 5 steps): 29 s on 16 vCPUs (Intel Xeon).", "PBEsol+U single point with band energies, 3 runs (28 atoms, 192 k-points, spin-polarised): from 61 s (bands at 33 k-points) to 81 s (bands at 43 k-points) on 16 vCPUs (Intel Xeon), summing to 3.7 min.", "PBEsol+U DFPT permittivity and Born charges with their ground state (28 atoms, 64 k-points, further k-points of its own for the field's response, spin-polarised): 1.8 min on 16 vCPUs (Intel Xeon).", "phono3py and FourPhonon, phonon Boltzmann transport with three-phonon scattering and randomly sampled four-phonon processes, after a fit of force constants to given forces (14 atoms, 729 three-phonon q-points): 94 s on 16 vCPUs (AMD EPYC).", "Together these used 19 vCPU-hours."]}}